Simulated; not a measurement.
{"formula": "La2Rh5ZnB2", "space_group": "P4/mbm", "property": "electric field gradients and quadrupole couplings", "method": {"name": "r²SCAN", "program": "dft", "known_error": "In our tests on 74 crystals, 83 quadrupole couplings of various elements lay typically 10% from the measured ones, and within 25% four times in five, though small ones can be far off."}, "notes": ["The gradients are for atoms at rest. Vzz is the tensor's principal value of largest size. A coupling is the size of eQVzz/h, for the isotope's tabulated quadrupole moment Q (Stone, IAEA, INDC(NDS)-0833, 2021). A site's number counts its element's sites in the structure's order."], "caution": "Some of these results are doubtful; see the notes after them.", "values": {"sites": {"La": {"Vzz_1e21_V_per_m2": 30.2, "asymmetry": 0.31, "isotope": "139La", "quadrupole_coupling_size_MHz": 150, "highest_NQR_line_MHz": 31.9}, "Rh1": {"Vzz_1e21_V_per_m2": -10.6, "asymmetry": 0.71}, "Rh2": {"Vzz_1e21_V_per_m2": 7.35, "asymmetry": 0.7}, "Zn": {"Vzz_1e21_V_per_m2": 2.2, "asymmetry": 0.0, "isotope": "67Zn", "quadrupole_coupling_size_MHz": 6.5, "highest_NQR_line_MHz": 1.95}, "B": {"Vzz_1e21_V_per_m2": 0.39, "asymmetry": 0.81, "Vzz_axis": "at right angles to c", "isotope": "11B", "quadrupole_coupling_size_MHz": 0.388, "highest_NQR_line_MHz": 0.214}}}, "structure": {"cell": {"a": 9.722, "c": 3.216}, "sites": [["La", "4g", 0.1775, 0.6775, 0], ["Rh", "2c", 0, 0.5, 0.5], ["Rh", "8j", 0.0693, 0.2254, 0.5], ["Zn", "2a", 0, 0, 0], ["B", "4g", 0.3792, 0.8792, 0]], "relaxed_in": "r²SCAN", "starting_structure": "a calculated one from the Alexandria database"}, "ground_state": {"method": "r²SCAN", "program": "dft", "energy_above_hull_meV_per_atom": 96, "magnetic_order": "none"}, "notes_on_the_results": {"notes": ["By Löwdin's projections, B's p orbital along the axis of Vzz holds 0.78 electrons, and the two across it 0.85 each on average. These counts move charge from anions to cations, so they compare only between sites with like neighbours, and to about 0.03 electron. In our tests an imbalance of under 0.2 electron followed the gradient poorly.", "At La, Rh1, Rh2 and Zn, a coarser mesh of k-points may change the gradient by up to a quarter, or by 0.04 × 10²¹ V/m² where it is small.", "Where the asymmetry is near 1, Vzz's sign and axis say little."]}, "run_times": {"this_property": ["r²SCAN single point with electric field gradients, 2 runs (20 atoms): 22 s (288 k-points) and 27 s (600 k-points) on 16 vCPUs (Intel Xeon).", "r²SCAN single point (20 atoms, 288 k-points): 31 s on 16 vCPUs (Intel Xeon).", "Together these used 21 vCPU-minutes."]}}